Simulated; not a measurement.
{"formula": "NaEuIrH6", "space_group": "F-43m", "property": "electric field gradients and quadrupole couplings", "method": {"name": "r²SCAN", "program": "dft", "known_error": "In our tests on 74 crystals, none a known magnet or with a U, 83 quadrupole couplings lay typically 10% from the measured ones, but small ones can be far off, and in four salts with nearly degenerate d orbitals Fe's Mössbauer splittings were mostly 1.6 to 3 times too large."}, "notes": ["The gradients are for atoms at rest. Vzz is the tensor's principal value of largest size. A coupling is the size of eQVzz/h, for the isotope's tabulated quadrupole moment Q (Stone, IAEA, INDC(NDS)-0833, 2021).", "Spin–orbit coupling is left out, which can move the gradients at and beside Eu and Ir. In our tests it moved some heavy elements' by next to nothing, and Bi's in Bi₂Se₃ by over half.", "The gradients are those of the magnetic state, whose order, uneven filling of the orbitals or slight distortion can give a site a gradient or an asymmetry that the structure's symmetry forbids. Where it makes a site's atoms differ, the largest is given. An NQR line leaves out the hyperfine field of that order, which would split it.", "Our tests had no ²H.", "The remaining notes are on the crystal's structure and ground state.", "r²SCAN can make the volume of a compound of divalent Eu 5% too small.", "r²SCAN puts europium's filled 4f states too high, so the real gap may be much wider than r²SCAN's.", "With spin–orbit coupling a gap in r²SCAN is usually too narrow, so it needn't be nearer the real one than the gap without.", "r²SCAN can choose the wrong magnetic order, or give one to a crystal that really has none."], "values": {"sites": {"Na": {"Vzz_1e21_V_per_m2": 0.0}, "Eu": {"Vzz_1e21_V_per_m2": 0.0}, "Ir": {"Vzz_1e21_V_per_m2": 0.0}, "H": {"Vzz_1e21_V_per_m2": 1.12, "asymmetry": 0.17, "Vzz_axis": "along ⟨100⟩ (towards a neighbouring Ir)", "isotope": "2H", "quadrupole_coupling_size_MHz": 0.078, "highest_NQR_line_MHz": 0.062}}}, "structure": {"cell": {"a": 7.366}, "sites": [["Na", "4a", 0, 0, 0], ["Eu", "4b", 0.5, 0.5, 0.5], ["Ir", "4c", 0.25, 0.25, 0.25], ["H", "24g", 0.0227, 0.25, 0.25]], "relaxed_in": "r²SCAN", "starting_structure": "a calculated one, made by putting other elements into a structure from the Materials Project or the Crystallography Open Database and relaxing it with the learned potential PET-OMat"}, "ground_state": {"method": "r²SCAN", "program": "dft", "energy_above_hull_meV_per_atom": 0, "magnetic_order": "ferromagnetic"}, "run_times": {"this_property": ["r²SCAN single point with electric field gradients (9 atoms, 8×8×8 k-mesh, spin-polarised): 19 s on 4 vCPUs (Intel Xeon)."]}}